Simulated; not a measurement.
{"formula": "Cs2Pt3NpS6", "space_group": "Fmmm", "property": "band gap", "method": {"name": "HSE06, without phonons or spin–orbit coupling", "program": "dft", "known_error": "We have no test on such magnets, and in our tests on four magnetic dioxides of actinides HSE06 missed the measured gap by 0.3 eV on average."}, "notes": ["HSE06's band edges were sought on its k-mesh, at points where the ground state's bands lie at or near their edges, and where its own levels pointed to a narrower gap. So a place that symmetry doesn't fix is usually taken from those bands, and is only rough.", "Spin–orbit coupling, which is left out, splits a partly filled f shell, and may change this gap markedly.", "Coordinates of k are in the reciprocal axes of the conventional cell.", "The remaining notes are on the crystal's structure and ground state.", "A partly filled 5f shell has several states in r²SCAN, and a calculation can end in one that is up to 0.1 eV per atom above the lowest, with another gap and another ranking of the magnetic orders.", "The ground state's moments on neptunium are the spins alone, without the orbital moments that spin–orbit coupling brings. The real moments on neptunium, and their order, may be quite different, or they may vanish.", "r²SCAN puts the filled 5f levels of neptunium too high and the empty ones too low, so the real gap may be much wider than r²SCAN's.", "r²SCAN+rVV10 can choose the wrong magnetic order, or give one to a crystal that really has none."], "values": {"band_gap_eV": 2.02, "gap_type": "indirect, but nearly direct", "valence_top_at": "near k = (0.38, 0, 1)", "conduction_bottom_at": "zone-boundary point k = (0, 0, 1)", "least_direct_gap_eV": 2.04, "least_direct_gap_at": "near k = (0.67, 0, 0)", "band_gap_with_spin_orbit_eV": null}, "structure": {"cell": {"a": 9.731, "b": 14.958, "c": 17.008}, "sites": [["Cs", "8f", 0.25, 0.25, 0.25], ["Cs", "8h", 0, 0.1975, 0], ["Pt", "8g", 0.3317, 0, 0], ["Pt", "16n", 0.1649, 0, 0.1594], ["Np", "8i", 0, 0, 0.3294], ["S", "16m", 0, 0.1068, 0.1974], ["S", "32p", 0.1894, 0.1068, 0.4]], "relaxed_in": "r²SCAN+rVV10", "starting_structure": "a guess, made by putting other elements into another crystal's structure, and relaxing or resizing it with learned potentials"}, "ground_state": {"method": "r²SCAN+rVV10", "program": "dft", "energy_above_hull_meV_per_atom": 0, "band_gap_eV": 1.07, "band_gap_with_spin_orbit_eV": 0.97, "magnetic_order": "antiferromagnetic"}, "notes_on_the_results": {"notes": ["At their nearest, the two edges' k-points lie 0.25 Å⁻¹ apart.", "HSE06 with spin–orbit coupling isn't set up here for magnets. The change that the coupling makes in r²SCAN+rVV10 would leave a gap of 1.91 eV, but what it does to this partly filled shell there needn't hold in HSE06."]}, "run_times": {"this_property": ["HSE06 single point with band energies, 2 runs (24 atoms, 3×3×3 k-mesh, bands at 7 k-points, spin-polarised): 10 to 18 min each on 32 vCPUs (Intel Xeon).", "PBEsol+U single point, 2 runs (24 atoms, 4 k-points, spin-polarised): 34 to 92 s each on 4 vCPUs (Intel Xeon).", "PBEsol+U search for the lowest filling of the orbitals (24 atoms, 4 k-points, spin-polarised, light settings): 2.2 min on 4 vCPUs (Intel Xeon).", "Together these used 15 vCPU-hours."]}}